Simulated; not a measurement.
{"formula": "BaAlOsO6", "space_group": "P312", "property": "relaxed structure and formation energy", "method": {"name": "r²SCAN", "program": "dft", "known_error": "On oxides and halides in our tests, it missed measured formation enthalpies by 0.07 eV per atom and volumes by 1% on average. Its competing phases and elements may have used any of our builds. Put on one zero, their energies agreed within 0.13 meV per atom in nine of ten, but about one magnetic run in fifty ended in another state."}, "notes": ["A learned potential took the relaxation's first steps, and DFT finished it. No distortion of lower symmetry was looked for, except any that an order of spins or orbitals brings, so the crystal may be unstable against one.", "The values with spin–orbit coupling rest on a further run, with no atom moved and the spins started along c. All the others leave it out.", "The hull is built from a list of measured and predicted phases of these elements, in the same method. Most of those were relaxed by a learned potential and then loosely by DFT, which in a few left the potential's cell as it was.", "In our tests the cohesive energies of 22 transition metals missed by 0.4 eV per atom on average, and a compound carries its elements' errors in proportion.", "The formation energy is relative to bcc Ba, fcc Al, hcp Os and O₂ molecules.", "Our list of phases has no other structure of this formula, so none was compared.", "Its gap is called direct or indirect in the zone of the magnetic cell, which is twice as large as the crystal's primitive cell and folds its bands.", "With spin–orbit coupling a gap in r²SCAN is usually too narrow, so it needn't be nearer the real one than the gap without.", "The magnetic orders were compared without spin–orbit coupling, which is strong on Os, and can change which is lowest.", "r²SCAN can choose the wrong magnetic order, or give one to a crystal that really has none."], "caution": "Some of these results are doubtful; see the notes after them.", "structure": {"cell": {"a": 5.092, "c": 5.672}, "sites": [["Ba", "1a", 0, 0, 0], ["Al", "1d", "1/3", "2/3", 0.5], ["Os", "1f", "2/3", "1/3", 0.5], ["O", "6l", 0.4049, 0.0021, 0.69]], "relaxed_in": "r²SCAN", "before_relaxation": {"source": "a calculated one from the Alexandria database", "space_group": "P312", "cell": {"a": 5.154, "c": 5.75}, "sites": [["Ba", "1a", 0, 0, 0], ["Al", "1d", "1/3", "2/3", 0.5], ["Os", "1f", "2/3", "1/3", 0.5], ["O", "6l", 0.4022, 0.0015, 0.6892]]}}, "values": {"formation_energy_eV_per_atom": -2.209, "energy_above_hull_meV_per_atom": 21, "cohesive_energy_eV_per_atom": 5.63, "band_gap_eV": 0.65, "gap_is_direct": false, "least_direct_gap_eV": 0.69, "density_g_per_cm3": 5.88, "volume_Å3_per_atom": 14.15, "magnetic_order": "antiferromagnetic", "kind_of_order_is_decided_in_this_method": true, "net_moment_μB_per_formula_unit": 0.0, "formation_energy_with_spin_orbit_eV_per_atom": -2.21, "band_gap_with_spin_orbit_eV": 0.48, "dimensions_of_bonding": 3, "is_polar": false, "nearest_neighbours_Å": {"Os–O": 1.88, "Al–O": 1.89, "Ba–O": 2.71}, "neighbours": {"Ba": "6 O at 2.71 Å [BaO₆ octahedron, angles 82 to 98°; 6 more O at 3.51 Å]", "Al": "6 O at 1.89 Å [AlO₆ octahedron, angles 77 to 104°]", "Os": "6 O at 1.88 Å [OsO₆ octahedron, angles 78 to 104°]", "O": "1 Os at 1.88 Å, 1 Al at 1.89 Å (Os–O–Al 102°) and 1 Ba at 2.71 Å"}, "shortest_distances_of_other_pairs_Å": {"Al–Os": 2.94}, "lowest_mixture_of_other_formulas": [{"formula": "BaOsO5", "space_group": "R32", "share_of_atoms": 0.474, "formation_energy_eV_per_atom": -1.731, "structure_is_from": "our own calculations"}, {"formula": "Ba7Al64O103", "space_group": "P-62m", "share_of_atoms": 0.302, "formation_energy_eV_per_atom": -3.324, "structure_is_from": "the Materials Project"}, {"formula": "BaOs2O6", "space_group": "P-1", "share_of_atoms": 0.167, "formation_energy_eV_per_atom": -1.703, "structure_is_by_analogy": true}, {"formula": "Ba2OsO6", "space_group": "P-3m1", "share_of_atoms": 0.057, "formation_energy_eV_per_atom": -2.123, "structure_is_from": "our own calculations"}], "energy_above_that_mixture_meV_per_atom": 21}, "notes_on_the_results": {"notes": ["Through its 6 O, Ba shares corners with 6 Al and 6 Os. Through its 6 O, Al shares edges with 3 Os, and corners with 6 Ba. Through its 6 O, Os shares edges with 3 Al, and corners with 6 Ba.", "Without a U, the gap in r²SCAN of a compound with moments on an open d shell can be several times too narrow."]}, "run_times": {"relaxation_and_ground_state": ["The learned potential PET-MAD, first guess at the structure, which DFT may not use (9 atoms): 14 s on 4 vCPUs (Intel Xeon).", "r²SCAN single point, 9 runs: from 7 s (9 atoms, 5×5×5 k-mesh, light settings) to 23 s (9 atoms, 448 k-points, spin-polarised) on 4 vCPUs, summing to 2.1 min.", "r²SCAN single point, 3 runs (18 atoms, spin-polarised): from 9 s (90 k-points, light settings) to 25 s (256 k-points) on 16 vCPUs (Intel Xeon), summing to 44 s.", "r²SCAN relaxation (9 atoms, 180 k-points, spin-polarised, 7 steps): 11 s on 16 vCPUs (Intel Xeon).", "r²SCAN single point with band energies, 4 runs (18 atoms, spin-polarised): from 12 s (45 k-points, bands at 13 k-points) to 34 s (256 k-points, bands at 156 k-points) on 16 vCPUs, summing to 99 s.", "r²SCAN+SOC single point with band energies, 2 runs (18 atoms, 45 k-points): 24 s (bands at 13 k-points) and 28 s (with a search for the band edges over many further k-points) on 16 vCPUs (Intel Xeon).", "Together these used 64 vCPU-minutes."]}}